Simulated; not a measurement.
{"formula": "ScMg4Zr", "space_group": "Pmmm", "property": "relaxed structure and formation energy", "method": {"name": "r²SCAN", "program": "dft", "known_error": "On alloys and other crystals with few anions or none in our tests, it missed measured formation enthalpies by 0.05 eV per atom and volumes by 1.5% on average. Its competing phases and elements may have used any of our builds. Put on one zero, their energies agreed within 0.13 meV per atom in nine of ten, but about one magnetic run in fifty ended in another state."}, "notes": ["A learned potential took the relaxation's first steps, and DFT finished it. No distortion of lower symmetry was looked for, except any that an order of spins or orbitals brings, so the crystal may be unstable against one.", "The hull is built from a list of measured and predicted phases of these elements, in the same method. Most of those were relaxed by a learned potential and then loosely by DFT, which in a few left the potential's cell as it was.", "In our tests the cohesive energies of 22 transition metals missed by 0.4 eV per atom on average, and a compound carries its elements' errors in proportion.", "The states at the Fermi level are averaged over about 0.1 eV.", "A label such as Mg1 counts that element's sites, in the structure's order.", "The formation energy is relative to hcp Sc (ferromagnetic in r²SCAN, unlike the real metal; the moments lower that metal by about 40 meV per Sc atom), hcp Mg and ω-Zr (lower in r²SCAN than its usual form).", "Our list of phases has no other structure of this formula, so none was compared."], "caution": "Some of these results are doubtful; see the notes after them.", "values": {"formation_energy_eV_per_atom": 0.043, "energy_above_hull_meV_per_atom": 80, "cohesive_energy_eV_per_atom": 2.72, "band_gap_eV": 0.0, "states_at_fermi_level_per_eV_per_atom": 0.87, "unenhanced_sommerfeld_coefficient_mJ_per_K2_per_mol_of_atoms": 2.06, "density_g_per_cm3": 2.84, "volume_Å3_per_atom": 22.77, "magnetic_order": "ferromagnetic", "kind_of_order_is_decided_in_this_method": false, "net_moment_μB_per_formula_unit": 1.02, "dimensions_of_bonding": 3, "is_polar": false, "nearest_neighbours_Å": {"Mg–Mg": 2.87, "Sc–Sc": 3.13, "Zr–Zr": 3.13}, "neighbours": {"Sc": "2 Sc at 3.13 Å and 12 Mg (8 at 3.30 and 4 at 3.31 Å)", "Mg1": "5 Mg (1 at 2.87, 2 at 2.90 and 2 at 3.13 Å), 4 Zr at 3.29 Å and 2 Sc at 3.31 Å", "Mg2": "5 Mg (2 at 2.90, 1 at 2.92 and 2 at 3.13 Å), 2 Zr at 3.29 Å and 4 Sc at 3.30 Å", "Zr": "2 Zr at 3.13 Å and 12 Mg at 3.29 Å"}, "lowest_mixture_of_other_formulas": [{"formula": "ScMg2Zr", "space_group": "P4mm", "share_of_atoms": 0.667, "formation_energy_eV_per_atom": -0.057, "structure_is_from": "Alexandria"}, {"formula": "Mg", "share_of_atoms": 0.333}], "energy_above_that_mixture_meV_per_atom": 80}, "structure": {"cell": {"a": 3.129, "b": 5.02, "c": 8.7}, "sites": [["Sc", "1a", 0, 0, 0], ["Mg", "2s", 0.5, 0, 0.335], ["Mg", "2t", 0.5, 0.5, 0.1679], ["Zr", "1g", 0, 0.5, 0.5]], "relaxed_in": "r²SCAN", "before_relaxation": {"source": "a calculated one from the Alexandria database", "space_group": "Pmmm", "cell": {"a": 3.096, "b": 5.041, "c": 8.723}, "sites": [["Sc", "1a", 0, 0, 0], ["Mg", "2s", 0.5, 0, 0.3342], ["Mg", "2t", 0.5, 0.5, 0.1673], ["Zr", "1g", 0, 0.5, 0.5]]}}, "notes_on_the_results": {"notes": ["The magnetic order is undecided, since the lowest states are too close to rank with confidence. DFT often gives a metal weak moments that the real one lacks, so this one's may not be real."]}, "run_times": {"relaxation_and_ground_state": ["The learned potential PET-MAD, first guess at the structure, which DFT may not use (6 atoms): 9 s on 4 vCPUs (AMD EPYC).", "r²SCAN single point, 17 runs: from 8 s (6 atoms, 72 k-points, spin-polarised) to 64 s (12 atoms, 112 k-points, spin-polarised, light settings) on 4 vCPUs (AMD EPYC), summing to 7.6 min.", "r²SCAN single point (12 atoms, 308 k-points, spin-polarised): 26 s on 16 vCPUs (AMD EPYC).", "r²SCAN relaxation, 3 runs (6 atoms, spin-polarised): from 12 s (270 k-points, 5 steps) to 19 s (616 k-points, 4 steps) on 16 vCPUs (AMD EPYC), summing to 49 s.", "r²SCAN relaxation (6 atoms, 270 k-points, 4 steps): 14 s on 4 vCPUs (AMD EPYC).", "r²SCAN single point with band energies (6 atoms, 616 k-points, bands at 293 k-points, spin-polarised): 15 s on 16 vCPUs (AMD EPYC).", "Together these used 56 vCPU-minutes."]}}